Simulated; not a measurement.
{"fragment": "Co(cyclo[C(CHCH3)CHCHCHCH])(EtCp)", "formula": "CoC14H17", "abbreviations": {"EtCp": "ethylcyclopentadienyl, C7H9"}, "face": "CoAl(110)", "about": "Part of a network of reactions for the thermal atomic layer deposition of CoAl on itself. The slab was cut from the crystal at rev-vdW-DF2's lattice (a = 2.839 Å), and is 6.2 Å thick, with its lowest 50% of atoms held and Al and Co outermost. It's the face that NiAl and RhAl have lowest in rev-vdW-DF2, and its surface energy is 5% above that of CoAl's own lowest, (210), at the middle of the film's range of chemical potentials. In rev-vdW-DF2's tests of this slab with Cl, CO and an adatom, a finer k-mesh than the energies' moved an energy of adsorption by up to 0.02 eV (0.8%), a wider cell (where the site was the same) by 0.006 eV (0.3%), and more held layers by 0.04 eV (1.9%), where the percentages are of those energies' mean size. The clean slab has no moment in rev-vdW-DF2, but r²SCAN+rVV10 has a magnetic state that is 41 meV an atom lower, which isn't used.", "method": "Plane-wave PAW DFT. rev-vdW-DF2 made the structures and vibrations, from starts that learned potentials proposed, and r²SCAN+rVV10, optB88-vdW and RPBE are single points on those structures. optB88-vdW is close kin to rev-vdW-DF2, so their agreement shows little, and RPBE has no dispersion, so it binds large fragments too weakly. A star marks what is adsorbed. Each fragment is alone in its cell on a clean face, where a film that grows is crowded and rough. Energies are electronic, with no zero-point energy unless they say so. The slab is Al56Co56, with its lowest 56 atoms held, in a cell of 1.60 nm² by 25 Å, with a dipole correction. Its k-mesh is 2×2 shifted for structures and 2×2 shifted for energies, which are extrapolated from a Gaussian smearing of 0.2 eV. Each energy had a search for lower electronic states. rev-vdW-DF2's also tested for a magnet, and the other methods have spin only where it found one. Free molecules and solids were relaxed in rev-vdW-DF2 too, in cells and meshes of their own, and each method has one cutoff for them and the slab. Atoms count as bonded within 1.22 times the sum of their covalent radii plus 0.1 Å, and hollows of different stacking aren't told apart. Wavenumbers are with the slab held still, so by the reduced mass the stretch of a bond to one of its atoms is too low, by up to about half where that atom is much the lighter.", "search": "The learned potential PET-MAD relaxed 112 starts, which were made by docking it at random sites. It then tried 96 changes to the lowest. Another learned potential relaxed 144 more starts. DFT relaxed 4 of the proposed structures.", "known_errors": ["Against 9 binding energies of H, O and small molecules on Ru, Rh and Ir, derived from measurements, the mean absolute error was 0.33 eV (29% of the mean size) in rev-vdW-DF2, 0.49 (43%) in r²SCAN+rVV10, 0.33 (29%) in optB88-vdW and 0.29 (25%) in RPBE. In rev-vdW-DF2, all of them were too strong. RPBE's error is mostly that of NH₃ and two alkanes, which it binds too weakly or not at all. In rev-vdW-DF2, 7 differences between them of over 0.2 eV (0.61 on average) were 25% off, and 100% had the right sign. So rev-vdW-DF2 missed our pass mark (0.2 eV and 25%, with differences under 50% off and 85% right in sign). Trends between faces are barely tested. No measured case had a halogen, a precursor or a large ligand, or was on Mo or a compound.", "In all 26 whole reactions that were checked against tabulated enthalpies (of metal halides, carbonyls and RuO₄), all four methods put the way from the gaseous precursor to the film too far uphill, by a mean 1.6 to 1.9 eV a molecule (47% to 57% of the mean size). Their spread doesn't show this error, and how it's shared among the steps is unknown.", "A random 75 early fragments were searched again, about three times as hard and from another seed. In rev-vdW-DF2 that found a state over 0.1 eV lower (3% of a mean formation energy) in 6 of them, by at most 0.8 eV. The larger ones among them had had about 50 to 65 starts on PET-MAD, where later ones have 112."], "first_starts_that_became_something_else_on_PET-MAD": {"Co(cyclo[C(CH2CH3)CHCCHCH])(cyclo[C(CHCH3)CHCHCHCH])* + H*": 8, "Co(cyclo[C(CHCH3)CCHCHCH])(EtCp)* + H*": 8, "Co(cyclo[C(CH2CH3)CHCCHCH])(cyclo[C(CHCH3)CCHCHCH])* + 2 H*": 4, "Co(cyclo[C(CH2CH3)CCHCHCH])(cyclo[C(CHCH3)CHCHCHCH])* + H*": 3, "others": 5}, "formation_energy_eV": {"reaction": "Co(solid) + 14 CH4(g) → Co(cyclo[C(CHCH3)CHCHCHCH])(EtCp)* + 19.5 H2(g)", "rev-vdW-DF2": 12.75, "r²SCAN+rVV10": 14.42, "optB88-vdW": 13.03, "RPBE": 17.64, "range": "4.89 eV, 34% of their mean size (1.67 eV without RPBE)", "signs": "agree"}, "in_rev-vdW-DF2": {"bonded": "Co to 2 Al and 1 Co; C to 1 Al and 1 Co (×2); C to 1 Al and 2 Co; H to 1 Co; C to 1 Co (×3)", "bonds_to_the_slab_Å": {"Co1–Al(s)": [2.4, 2.49], "Co1–Co(s)": [2.72], "C10–Co(s)": [2.01], "C10–Al(s)": [2.54], "C12–Co(s)": [1.97, 2.37], "C12–Al(s)": [2.53], "H13–Co(s)": [1.6], "C22–Co(s)": [2.11], "C24–Co(s)": [2.05], "C29–Co(s)": [2.19], "C31–Co(s)": [2.09], "C31–Al(s)": [2.19]}, "own_bonds_Å": {"C2–C6": 1.54, "Co1–C9": 2.12, "C6–C9": 1.5, "C9–C10": 1.48, "C10–C12": 1.49, "C12–H13": 1.25, "Co1–C14": 2.09, "C12–C14": 1.46, "Co1–C16": 2.0, "C9–C16": 1.43, "C14–C16": 1.43, "C18–C22": 1.51, "C22–C24": 1.43, "Co1–C25": 2.07, "C24–C25": 1.49, "Co1–C27": 1.94, "C25–C27": 1.45, "C27–C29": 1.45, "C24–C31": 1.48, "C29–C31": 1.46}, "bader_charge_e": -1.79, "bader_charges_e": {"Co1": -0.08, "C2": 0.02, "C6": 0.06, "C9": -0.08, "C10": -0.24, "C12": -0.32, "C14": -0.13, "C16": -0.09, "C18": 0.02, "C22": -0.17, "C24": -0.11, "C25": -0.14, "C27": -0.1, "C29": -0.12, "C31": -0.44}, "work_function_eV": {"clean": 5.01, "with_it": 3.92}, "d_band_centre_of_the_bonded_atoms_when_clean_eV": -0.72, "largest_move_of_a_slab_atom_Å": 0.31, "wavenumbers_cm-1": "53 67 79 90 100 121 129 158 170 181 201 218 227 237 258 272 277 290 316 356 374 400 409 467 478 553 577 586 618 621 637 713 739 761 767 789 796 815 852 860 883 901 911 937 950 954 957 961 988 1015 1020 1025 1031 1043 1052 1061 1131 1146 1185 1204 1208 1225 1243 1257 1283 1288 1300 1309 1334 1338 1358 1359 1404 1407 1418 1421 1439 1443 1449 1765 2749 2776 2870 2875 2894 2930 2944 2950 2983 2991 3008 3070 3082 3087 3098 3109", "poses_and_their_eV_above_it_on_the_structures_mesh": [["Co to 2 Al and 1 Co; C to 1 Al and 1 Co (×2); C to 1 Al and 2 Co; H to 1 Co; C to 1 Co (×3)", 0.0], ["Co to 2 Al and 2 Co; C to 1 Al and 1 Co (×2); C to 1 Co (×4)", 0.06], ["Co to 1 Al and 1 Co; C to 1 Co (×3); C to 1 Al and 1 Co", 0.12], ["Co to 1 Al and 2 Co; C to 2 Al; C to 1 Al and 1 Co (×3); C to 1 Al; C to 1 Co", 0.13]], "structure_Å": "Co1 0.00 0.00 1.93; C2 -1.21 3.94 3.87; H3 -1.90 3.56 4.64; H4 -0.65 4.79 4.30; H5 -1.82 4.34 3.04; C6 -0.25 2.85 3.39; H7 0.41 3.27 2.60; H8 0.42 2.54 4.21; C9 -0.96 1.65 2.84; C10 -2.00 1.72 1.78; H11 -2.80 2.48 1.97; C12 -2.46 0.32 1.60; H13 -3.70 0.18 1.47; C14 -1.90 -0.47 2.69; H15 -2.17 -1.50 2.91; C16 -1.13 0.41 3.52; H17 -0.75 0.18 4.52; C18 4.81 1.23 2.76; H19 4.08 2.04 2.67; H20 5.78 1.62 2.42; H21 4.92 0.98 3.83; C22 4.40 -0.01 1.99; H23 5.11 -0.84 2.17; C24 3.04 -0.43 1.97; C25 1.90 0.11 2.76; H26 2.03 1.00 3.37; C27 1.09 -1.03 3.16; H28 0.68 -1.21 4.15; C29 1.40 -2.12 2.26; H30 1.06 -3.14 2.48; C31 2.69 -1.83 1.65; H32 3.48 -2.59 1.88; Al(s) 1.23 0.80 0.02; Al(s) -1.10 -1.03 -0.05; Co(s) -1.18 1.46 -0.03; Al(s) -3.49 2.43 -0.15; Co(s) -3.41 -0.11 -0.08; Co(s) 3.60 -0.04 0.04; Co(s) 1.27 -1.76 0.11; Al(s) 3.60 -2.68 -0.16"}, "run_times": ["a search for a fragment's poses with the learned potential PET-MAD (144 atoms): 1,683 s on 16 vCPUs (Intel Xeon).", "relaxations with a learned potential, and not DFT (144 atoms): 39 s on one shared H100.", "rev-vdW-DF2 relaxation of a slab, 5 runs (112 to 144 atoms): 90 to 822 s each on 16 vCPUs (AMD EPYC, Intel Xeon).", "rev-vdW-DF2 single point on a slab, with a search for lower electronic states, 4 runs (112 to 144 atoms): 39 to 2,467 s each on 16 vCPUs (AMD EPYC, Intel Xeon).", "r²SCAN+rVV10 single point on a slab, with a search for lower electronic states, 2 runs (112 to 144 atoms): 229 to 392 s each on 16 vCPUs (AMD EPYC, Intel Xeon).", "optB88-vdW single point on a slab, with a search for lower electronic states, 2 runs (112 to 144 atoms): 47 to 59 s each on 16 vCPUs (AMD EPYC).", "RPBE single point on a slab, with a search for lower electronic states, 2 runs (112 to 144 atoms): 37 to 186 s each on 16 vCPUs (AMD EPYC, Intel Xeon).", "rev-vdW-DF2 force constants of an adsorbate by finite differences in the DFT code, 6 runs (144 atoms): 641 to 1,056 s each on 16 vCPUs (AMD EPYC)."]}